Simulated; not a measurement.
{"series": "Re on W in 2H-WSe₂", "what_changes": "the dopant's concentration, and with it the shape of its ordered array", "about": "These values are gathered from the members' own records, and the series may have further members that aren't given here. A pair of members is compared in the methods that have both. The methods disagree on it if two put it in opposite orders, each by more than any stated margin, and it's otherwise too close to tell if one is within that margin. Signs are counted likewise. A percentage is null where the mean size is within the margin. Agreement between methods doesn't show that they're right.", "quantities": [{"quantity": "free electrons for each dopant, with holes negative", "methods_and_checks": ["Plane-wave PAW calculations in VASP 6.6.1 (our patched build) of ordered supercells with the undoped lattice, on r²SCAN's structures (with rVV10 in a layered host), with no spin–orbit coupling. Our own script unfolds their bands onto the host's."], "members": [{"member": "2% of the W sites (3.2×10²⁰ cm⁻³)", "note": "It lowers its site's symmetry to the point group mm2. Another site or form lies close, and the other methods might prefer it. In r²SCAN, TASK and LAK it has a moment. In r²SCAN, TASK and LAK other states lie between the host's edges, so the cell's own gap is narrower.", "r²SCAN": 0.0, "TASK": 0.0, "LAK": 0.0}, {"member": "3.12% of the W sites (5.0×10²⁰ cm⁻³)", "note": "It lowers its site's symmetry to the point group mm2. Another site or form lies close, and the other methods might prefer it. In r²SCAN, TASK and LAK it has a moment. In r²SCAN a band edge isn't well defined. In TASK and LAK other states lie between the host's edges, so the cell's own gap is narrower.", "r²SCAN": 0.0, "TASK": 0.0, "LAK": 0.0}, {"member": "4.17% of the W sites (6.7×10²⁰ cm⁻³)", "note": "It lowers its site's symmetry to the point group mm2. Another site or form lies close, and the other methods might prefer it. In r²SCAN, TASK and LAK it has a moment. In r²SCAN, TASK and LAK other states lie between the host's edges, so the cell's own gap is narrower.", "r²SCAN": 0.0, "TASK": 0.0, "LAK": 0.0}, {"member": "12.5% of the W sites (2.0×10²¹ cm⁻³)", "note": "It lowers its site's symmetry to the point group mm2. Another site or form lies close, and the other methods might prefer it. In HSE06 and LAK it has a moment. In HSE06, r²SCAN, TASK and LAK its carriers are neither clearly free nor clearly bound. In HSE06, r²SCAN, TASK and LAK a band edge isn't well defined."}], "agreement": {"margin": 0.15, "all methods": {"on_each_member's_sign": {"agree": 0, "disagree": 0, "too_close_to_tell": 3}, "on_each_pair's_order": {"agree": 0, "disagree": 0, "too_close_to_tell": 3}}, "TASK against r²SCAN": {"on_each_member's_sign": {"agree": 0, "disagree": 0, "too_close_to_tell": 3}, "on_each_pair's_order": {"agree": 0, "disagree": 0, "too_close_to_tell": 3}, "mean_difference": 0.0, "mean_absolute_difference_as_percent_of_the_mean_size": null, "mean_absolute_difference_in_changes_between_members_as_percent_of_their_mean_size": null}, "LAK against r²SCAN": {"on_each_member's_sign": {"agree": 0, "disagree": 0, "too_close_to_tell": 3}, "on_each_pair's_order": {"agree": 0, "disagree": 0, "too_close_to_tell": 3}, "mean_difference": 0.0, "mean_absolute_difference_as_percent_of_the_mean_size": null, "mean_absolute_difference_in_changes_between_members_as_percent_of_their_mean_size": null}}}, {"quantity": "the gap between the cell's own filled and empty bands, at the undoped lattice, in eV", "methods_and_checks": ["Plane-wave PAW calculations in VASP 6.6.1 (our patched build) of ordered supercells with the undoped lattice, on r²SCAN's structures (with rVV10 in a layered host), with no spin–orbit coupling. Our own script unfolds their bands onto the host's. It's over the k-points that were run, and counts the dopant's own bands. It's negative where they overlap, and isn't given where the carriers are clearly free or a band is partly filled."], "members": [{"member": "2% of the W sites (3.2×10²⁰ cm⁻³)", "note": "It lowers its site's symmetry to the point group mm2. Another site or form lies close, and the other methods might prefer it. In r²SCAN, TASK and LAK it has a moment. In r²SCAN, TASK and LAK other states lie between the host's edges, so the cell's own gap is narrower.", "r²SCAN": 0.235, "TASK": 0.411, "LAK": 0.432}, {"member": "3.12% of the W sites (5.0×10²⁰ cm⁻³)", "note": "It lowers its site's symmetry to the point group mm2. Another site or form lies close, and the other methods might prefer it. In r²SCAN, TASK and LAK it has a moment. In r²SCAN a band edge isn't well defined. In TASK and LAK other states lie between the host's edges, so the cell's own gap is narrower.", "r²SCAN": 0.173, "TASK": 0.323, "LAK": 0.377}, {"member": "4.17% of the W sites (6.7×10²⁰ cm⁻³)", "note": "It lowers its site's symmetry to the point group mm2. Another site or form lies close, and the other methods might prefer it. In r²SCAN, TASK and LAK it has a moment. In r²SCAN, TASK and LAK other states lie between the host's edges, so the cell's own gap is narrower.", "r²SCAN": 0.062, "TASK": 0.21, "LAK": 0.304}, {"member": "12.5% of the W sites (2.0×10²¹ cm⁻³)", "note": "It lowers its site's symmetry to the point group mm2. Another site or form lies close, and the other methods might prefer it. In HSE06 and LAK it has a moment. In HSE06, r²SCAN, TASK and LAK its carriers are neither clearly free nor clearly bound. In HSE06, r²SCAN, TASK and LAK a band edge isn't well defined.", "LAK": -0.102}], "agreement": {"margin": 0.01, "all methods": {"on_each_member's_sign": {"agree": 3, "disagree": 0}, "on_each_pair's_order": {"agree": 3, "disagree": 0}}, "r²SCAN against LAK": {"on_each_member's_sign": {"agree": 3, "disagree": 0}, "on_each_pair's_order": {"agree": 3, "disagree": 0}, "mean_difference": -0.214, "mean_absolute_difference_as_percent_of_the_mean_size": 57.8, "mean_absolute_difference_in_changes_between_members_as_percent_of_their_mean_size": 35.2}, "TASK against LAK": {"on_each_member's_sign": {"agree": 3, "disagree": 0}, "on_each_pair's_order": {"agree": 3, "disagree": 0}, "mean_difference": -0.0563, "mean_absolute_difference_as_percent_of_the_mean_size": 15.2, "mean_absolute_difference_in_changes_between_members_as_percent_of_their_mean_size": 57.0}}}, {"quantity": "the change in the gap between the host's band edges, at the undoped lattice, in eV", "methods_and_checks": ["Plane-wave PAW calculations in VASP 6.6.1 (our patched build) of ordered supercells with the undoped lattice, on r²SCAN's structures (with rVV10 in a layered host), with no spin–orbit coupling. Our own script unfolds their bands onto the host's. None of these functionals has the carriers' dynamical screening, which narrows a real doped crystal's gap, and only the hybrid has part of their exchange. The gap's narrowing by carriers missed our check: for Si in β-Ga₂O₃ and Zn in GaAs, HSE06 gave only about 12% of that inferred from measurements, and the meta-GGAs about 5%. For 11 isovalent dopants in tetrahedral hosts and In₂O₃, HSE06's change of gap, with the lattice free, always had the measured sign, and a median error of 0.02 eV, or 18% (15 to 34% in the meta-GGAs). It missed our check on the differences between one host's dopants. The array's shape matters. For 147 dopants in two shapes of cell, scaled to one concentration, r²SCAN's change of gap differed by a median of 0.012 eV (28% of it), and for one in ten by over 0.04 eV, or more than its own size. The edges are the host's own, at Γ and at 0.54 of the way from Γ to K, and each is the mean of any states that the dopant splits, at one k-point of the cell. Its own states, a split-off one or another valley may lie further into the gap."], "members": [{"member": "2% of the W sites (3.2×10²⁰ cm⁻³)", "note": "It lowers its site's symmetry to the point group mm2. Another site or form lies close, and the other methods might prefer it. In r²SCAN, TASK and LAK it has a moment. In r²SCAN, TASK and LAK other states lie between the host's edges, so the cell's own gap is narrower.", "r²SCAN": 0.012, "TASK": 0.003, "LAK": 0.014}, {"member": "3.12% of the W sites (5.0×10²⁰ cm⁻³)", "note": "It lowers its site's symmetry to the point group mm2. Another site or form lies close, and the other methods might prefer it. In r²SCAN, TASK and LAK it has a moment. In r²SCAN a band edge isn't well defined. In TASK and LAK other states lie between the host's edges, so the cell's own gap is narrower.", "TASK": 0.0, "LAK": 0.027}, {"member": "4.17% of the W sites (6.7×10²⁰ cm⁻³)", "note": "It lowers its site's symmetry to the point group mm2. Another site or form lies close, and the other methods might prefer it. In r²SCAN, TASK and LAK it has a moment. In r²SCAN, TASK and LAK other states lie between the host's edges, so the cell's own gap is narrower.", "r²SCAN": 0.018, "TASK": 0.0, "LAK": 0.023}, {"member": "12.5% of the W sites (2.0×10²¹ cm⁻³)", "note": "It lowers its site's symmetry to the point group mm2. Another site or form lies close, and the other methods might prefer it. In HSE06 and LAK it has a moment. In HSE06, r²SCAN, TASK and LAK its carriers are neither clearly free nor clearly bound. In HSE06, r²SCAN, TASK and LAK a band edge isn't well defined."}], "agreement": {"margin": 0.01, "all methods": {"on_each_member's_sign": {"agree": 0, "disagree": 0, "too_close_to_tell": 3}, "on_each_pair's_order": {"agree": 0, "disagree": 0, "too_close_to_tell": 3}}, "LAK against TASK": {"on_each_member's_sign": {"agree": 0, "disagree": 0, "too_close_to_tell": 3}, "on_each_pair's_order": {"agree": 0, "disagree": 0, "too_close_to_tell": 3}, "mean_difference": 0.0203, "mean_absolute_difference_as_percent_of_the_mean_size": null, "mean_absolute_difference_in_changes_between_members_as_percent_of_their_mean_size": null}, "r²SCAN against TASK": {"on_each_member's_sign": {"agree": 0, "disagree": 0, "too_close_to_tell": 2}, "on_each_pair's_order": {"agree": 0, "disagree": 0, "too_close_to_tell": 1}, "mean_difference": 0.0135, "mean_absolute_difference_as_percent_of_the_mean_size": null, "mean_absolute_difference_in_changes_between_members_as_percent_of_their_mean_size": null}}}, {"quantity": "the change in the gap once the lattice is free, in eV", "methods_and_checks": ["Plane-wave PAW calculations in VASP 6.6.1 (our patched build) of ordered supercells with the undoped lattice, on r²SCAN's structures (with rVV10 in a layered host), with no spin–orbit coupling. Our own script unfolds their bands onto the host's. None of these functionals has the carriers' dynamical screening, which narrows a real doped crystal's gap, and only the hybrid has part of their exchange. The gap's narrowing by carriers missed our check: for Si in β-Ga₂O₃ and Zn in GaAs, HSE06 gave only about 12% of that inferred from measurements, and the meta-GGAs about 5%. For 11 isovalent dopants in tetrahedral hosts and In₂O₃, HSE06's change of gap, with the lattice free, always had the measured sign, and a median error of 0.02 eV, or 18% (15 to 34% in the meta-GGAs). It missed our check on the differences between one host's dopants. The array's shape matters. For 147 dopants in two shapes of cell, scaled to one concentration, r²SCAN's change of gap differed by a median of 0.012 eV (28% of it), and for one in ten by over 0.04 eV, or more than its own size. The edges are the host's own, at Γ and at 0.54 of the way from Γ to K, and each is the mean of any states that the dopant splits, at one k-point of the cell. Its own states, a split-off one or another valley may lie further into the gap. To that is added the undoped host's change of gap, in r²SCAN+rVV10, under the strain that would free the doped cell."], "members": [{"member": "2% of the W sites (3.2×10²⁰ cm⁻³)", "note": "It lowers its site's symmetry to the point group mm2. Another site or form lies close, and the other methods might prefer it. In r²SCAN, TASK and LAK it has a moment. In r²SCAN, TASK and LAK other states lie between the host's edges, so the cell's own gap is narrower.", "r²SCAN": 0.011, "TASK": 0.002, "LAK": 0.013}, {"member": "3.12% of the W sites (5.0×10²⁰ cm⁻³)", "note": "It lowers its site's symmetry to the point group mm2. Another site or form lies close, and the other methods might prefer it. In r²SCAN, TASK and LAK it has a moment. In r²SCAN a band edge isn't well defined. In TASK and LAK other states lie between the host's edges, so the cell's own gap is narrower.", "TASK": -0.002, "LAK": 0.025}, {"member": "4.17% of the W sites (6.7×10²⁰ cm⁻³)", "note": "It lowers its site's symmetry to the point group mm2. Another site or form lies close, and the other methods might prefer it. In r²SCAN, TASK and LAK it has a moment. In r²SCAN, TASK and LAK other states lie between the host's edges, so the cell's own gap is narrower.", "r²SCAN": 0.016, "TASK": -0.002, "LAK": 0.021}, {"member": "12.5% of the W sites (2.0×10²¹ cm⁻³)", "note": "It lowers its site's symmetry to the point group mm2. Another site or form lies close, and the other methods might prefer it. In HSE06 and LAK it has a moment. In HSE06, r²SCAN, TASK and LAK its carriers are neither clearly free nor clearly bound. In HSE06, r²SCAN, TASK and LAK a band edge isn't well defined."}], "agreement": {"margin": 0.01, "all methods": {"on_each_member's_sign": {"agree": 0, "disagree": 0, "too_close_to_tell": 3}, "on_each_pair's_order": {"agree": 0, "disagree": 0, "too_close_to_tell": 3}}, "LAK against TASK": {"on_each_member's_sign": {"agree": 0, "disagree": 0, "too_close_to_tell": 3}, "on_each_pair's_order": {"agree": 0, "disagree": 0, "too_close_to_tell": 3}, "mean_difference": 0.0203, "mean_absolute_difference_as_percent_of_the_mean_size": null, "mean_absolute_difference_in_changes_between_members_as_percent_of_their_mean_size": null}, "r²SCAN against TASK": {"on_each_member's_sign": {"agree": 0, "disagree": 0, "too_close_to_tell": 2}, "on_each_pair's_order": {"agree": 0, "disagree": 0, "too_close_to_tell": 1}, "mean_difference": 0.0135, "mean_absolute_difference_as_percent_of_the_mean_size": null, "mean_absolute_difference_in_changes_between_members_as_percent_of_their_mean_size": null}}}, {"quantity": "the lattice's mean linear strain over the dopants' density, in Å³", "methods_and_checks": [{"for": ["2% of the W sites (3.2×10²⁰ cm⁻³)", "3.12% of the W sites (5.0×10²⁰ cm⁻³)", "4.17% of the W sites (6.7×10²⁰ cm⁻³)"], "about": "r²SCAN+rVV10 in VASP 6.6.1 (our patched build): the stress of an ordered supercell, relaxed at the undoped lattice, over the host's stiffness. Against measured lattices, for 17 dopants in Si, Ge, diamond, GaAs, GaSb and two oxides, the median error in the strain over the dopants' density was 0.25 Å³, or 9%, with every sign right, which passed our check. In those oxides, Nb's in SrTiO₃ was 1% too large, and Sn's in In₂O₃ 37% too small. It has no layered host."}, {"for": ["12.5% of the W sites (2.0×10²¹ cm⁻³)"], "about": "r²SCAN+rVV10 in VASP 6.6.1 (our patched build): the stress of an ordered supercell, relaxed at the undoped lattice, over the host's stiffness. Against measured lattices, for 17 dopants in Si, Ge, diamond, GaAs, GaSb and two oxides, the median error in the strain over the dopants' density was 0.25 Å³, or 9%, with every sign right, which passed our check. In those oxides, Nb's in SrTiO₃ was 1% too large, and Sn's in In₂O₃ 37% too small. It has no layered host. "}], "members": [{"member": "2% of the W sites (3.2×10²⁰ cm⁻³)", "note": "It lowers its site's symmetry to the point group mm2. Another site or form lies close, and the other methods might prefer it. In r²SCAN, TASK and LAK it has a moment. In r²SCAN, TASK and LAK other states lie between the host's edges, so the cell's own gap is narrower.", "r²SCAN+rVV10": -0.04}, {"member": "3.12% of the W sites (5.0×10²⁰ cm⁻³)", "note": "It lowers its site's symmetry to the point group mm2. Another site or form lies close, and the other methods might prefer it. In r²SCAN, TASK and LAK it has a moment. In r²SCAN a band edge isn't well defined. In TASK and LAK other states lie between the host's edges, so the cell's own gap is narrower.", "r²SCAN+rVV10": -0.08}, {"member": "4.17% of the W sites (6.7×10²⁰ cm⁻³)", "note": "It lowers its site's symmetry to the point group mm2. Another site or form lies close, and the other methods might prefer it. In r²SCAN, TASK and LAK it has a moment. In r²SCAN, TASK and LAK other states lie between the host's edges, so the cell's own gap is narrower.", "r²SCAN+rVV10": -0.06}, {"member": "12.5% of the W sites (2.0×10²¹ cm⁻³)", "note": "It lowers its site's symmetry to the point group mm2. Another site or form lies close, and the other methods might prefer it. In HSE06 and LAK it has a moment. In HSE06, r²SCAN, TASK and LAK its carriers are neither clearly free nor clearly bound. In HSE06, r²SCAN, TASK and LAK a band edge isn't well defined.", "r²SCAN+rVV10": -0.41}]}, {"quantity": "the strain across c over the dopants' density, in Å³", "methods_and_checks": [{"for": ["2% of the W sites (3.2×10²⁰ cm⁻³)", "3.12% of the W sites (5.0×10²⁰ cm⁻³)", "4.17% of the W sites (6.7×10²⁰ cm⁻³)"], "about": "r²SCAN+rVV10 in VASP 6.6.1 (our patched build): the stress of an ordered supercell, relaxed at the undoped lattice, over the host's stiffness. Against measured lattices, for 17 dopants in Si, Ge, diamond, GaAs, GaSb and two oxides, the median error in the strain over the dopants' density was 0.25 Å³, or 9%, with every sign right, which passed our check. In those oxides, Nb's in SrTiO₃ was 1% too large, and Sn's in In₂O₃ 37% too small. It has no layered host."}, {"for": ["12.5% of the W sites (2.0×10²¹ cm⁻³)"], "about": "r²SCAN+rVV10 in VASP 6.6.1 (our patched build): the stress of an ordered supercell, relaxed at the undoped lattice, over the host's stiffness. Against measured lattices, for 17 dopants in Si, Ge, diamond, GaAs, GaSb and two oxides, the median error in the strain over the dopants' density was 0.25 Å³, or 9%, with every sign right, which passed our check. In those oxides, Nb's in SrTiO₃ was 1% too large, and Sn's in In₂O₃ 37% too small. It has no layered host. "}], "members": [{"member": "2% of the W sites (3.2×10²⁰ cm⁻³)", "note": "It lowers its site's symmetry to the point group mm2. Another site or form lies close, and the other methods might prefer it. In r²SCAN, TASK and LAK it has a moment. In r²SCAN, TASK and LAK other states lie between the host's edges, so the cell's own gap is narrower.", "r²SCAN+rVV10": 0.24}, {"member": "3.12% of the W sites (5.0×10²⁰ cm⁻³)", "note": "It lowers its site's symmetry to the point group mm2. Another site or form lies close, and the other methods might prefer it. In r²SCAN, TASK and LAK it has a moment. In r²SCAN a band edge isn't well defined. In TASK and LAK other states lie between the host's edges, so the cell's own gap is narrower.", "r²SCAN+rVV10": 0.19}, {"member": "4.17% of the W sites (6.7×10²⁰ cm⁻³)", "note": "It lowers its site's symmetry to the point group mm2. Another site or form lies close, and the other methods might prefer it. In r²SCAN, TASK and LAK it has a moment. In r²SCAN, TASK and LAK other states lie between the host's edges, so the cell's own gap is narrower.", "r²SCAN+rVV10": 0.25}, {"member": "12.5% of the W sites (2.0×10²¹ cm⁻³)", "note": "It lowers its site's symmetry to the point group mm2. Another site or form lies close, and the other methods might prefer it. In HSE06 and LAK it has a moment. In HSE06, r²SCAN, TASK and LAK its carriers are neither clearly free nor clearly bound. In HSE06, r²SCAN, TASK and LAK a band edge isn't well defined.", "r²SCAN+rVV10": -0.8}]}, {"quantity": "the strain along c over the dopants' density, in Å³", "methods_and_checks": [{"for": ["2% of the W sites (3.2×10²⁰ cm⁻³)", "3.12% of the W sites (5.0×10²⁰ cm⁻³)", "4.17% of the W sites (6.7×10²⁰ cm⁻³)"], "about": "r²SCAN+rVV10 in VASP 6.6.1 (our patched build): the stress of an ordered supercell, relaxed at the undoped lattice, over the host's stiffness. Against measured lattices, for 17 dopants in Si, Ge, diamond, GaAs, GaSb and two oxides, the median error in the strain over the dopants' density was 0.25 Å³, or 9%, with every sign right, which passed our check. In those oxides, Nb's in SrTiO₃ was 1% too large, and Sn's in In₂O₃ 37% too small. It has no layered host."}, {"for": ["12.5% of the W sites (2.0×10²¹ cm⁻³)"], "about": "r²SCAN+rVV10 in VASP 6.6.1 (our patched build): the stress of an ordered supercell, relaxed at the undoped lattice, over the host's stiffness. Against measured lattices, for 17 dopants in Si, Ge, diamond, GaAs, GaSb and two oxides, the median error in the strain over the dopants' density was 0.25 Å³, or 9%, with every sign right, which passed our check. In those oxides, Nb's in SrTiO₃ was 1% too large, and Sn's in In₂O₃ 37% too small. It has no layered host. "}], "members": [{"member": "2% of the W sites (3.2×10²⁰ cm⁻³)", "note": "It lowers its site's symmetry to the point group mm2. Another site or form lies close, and the other methods might prefer it. In r²SCAN, TASK and LAK it has a moment. In r²SCAN, TASK and LAK other states lie between the host's edges, so the cell's own gap is narrower.", "r²SCAN+rVV10": -0.59}, {"member": "3.12% of the W sites (5.0×10²⁰ cm⁻³)", "note": "It lowers its site's symmetry to the point group mm2. Another site or form lies close, and the other methods might prefer it. In r²SCAN, TASK and LAK it has a moment. In r²SCAN a band edge isn't well defined. In TASK and LAK other states lie between the host's edges, so the cell's own gap is narrower.", "r²SCAN+rVV10": -0.61}, {"member": "4.17% of the W sites (6.7×10²⁰ cm⁻³)", "note": "It lowers its site's symmetry to the point group mm2. Another site or form lies close, and the other methods might prefer it. In r²SCAN, TASK and LAK it has a moment. In r²SCAN, TASK and LAK other states lie between the host's edges, so the cell's own gap is narrower.", "r²SCAN+rVV10": -0.67}, {"member": "12.5% of the W sites (2.0×10²¹ cm⁻³)", "note": "It lowers its site's symmetry to the point group mm2. Another site or form lies close, and the other methods might prefer it. In HSE06 and LAK it has a moment. In HSE06, r²SCAN, TASK and LAK its carriers are neither clearly free nor clearly bound. In HSE06, r²SCAN, TASK and LAK a band edge isn't well defined.", "r²SCAN+rVV10": 0.38}]}]}